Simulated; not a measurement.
{"formula": "BaBi2O6", "space_group": "P-31m", "property": "point defect", "of": {"defect": "interstitial H"}, "method": {"name": "r²SCAN supercell at one k-point, searched from several starting structures in PBEsol, corrected for its size, and set against HSE06's band edges", "program": "VASP 6.6.1, with our DFT code for the band edges and the permittivity, and pydefect 0.10.1 for the correction", "known_error": "Hydrogen's levels were 0.07 eV from measured ones on average in eight semiconductors; formation energies were 0.5 eV off for Schottky and Frenkel pairs, nearly all in halides, and a like calculation of neutral oxygen vacancies was 0.8 eV off."}, "notes": ["Charges from +1 to −1 were calculated, in a supercell of 54 atoms whose images lie 9.7 Å apart. There, at one mean-value k-point, away from Γ, VASP relaxed ten defect structures with PBEsol, and then, with r²SCAN, the best at each charge that the defect held. A relaxation stops, often at its first step in the second functional, once it is predicted to gain under 4 meV more in the first or 8 meV in the second, and that gain is counted. One that runs out of steps may have up to 50 meV left. The size correction (after Kumagai and Oba) uses a static permittivity of 8.3 to 13.0 by axis.", "Only its likeliest places were calculated, so a lower one may have been missed. Only the nearest neighbours are listed, so longer bonds may be left out. In such a compound of Bi, HSE06's gap may be too wide as well as too narrow, and the levels' depths err with it. The edges' error also passes into the formation energies of charged states, and of those with a shallow or localised carrier.", "The remaining notes are on the crystal's structure and ground state.", "The gap in r²SCAN is typically 20 to 30% too narrow, by our tests."], "caution": "Some of these results are doubtful; see the notes after them.", "structure": {"cell": {"a": 5.606, "c": 5.779}, "sites": [["Ba", "1a", 0, 0, 0], ["Bi", "2d", "1/3", "2/3", 0.5], ["O", "6k", 0.3805, 0, 0.295]], "relaxed_in": "r²SCAN", "starting_structure": "a calculated one, made by putting other elements into a structure from the Materials Project or the Crystallography Open Database and relaxing it with the learned potential PET-OMat"}, "values": {"host_band_gap_eV": 2.82, "stable_charges": [1, 0], "further_charges_may_be_stable": true, "transition_levels": [{"charges": "+1/0", "above_valence_band_eV": null, "below_conduction_band_eV": null}], "formation_energy_with_fermi_level_at_valence_band_top_eV": {"+1": -1.83, "0": null}, "formation_energy_with_fermi_level_in_mid_gap_eV": -0.42, "growth_for_these_energies": {"chemical_potentials_from_elements_at_0_K_eV": {"H": -1.51}, "in_equilibrium_with": ["solid Ba₂Bi₂O₇ (structure by analogy)", "solid Bi₄O₇ from the Materials Project", "solid Ba(OH)₂·3H₂O from the Materials Project"]}}, "ground_state": {"method": "r²SCAN", "program": "our DFT code", "energy_above_hull_meV_per_atom": 0, "magnetic_order": "none"}, "notes_on_the_results": {"notes": ["Aligned by the mean electrostatic potential, HSE06's valence-band top lies 0.74 eV below r²SCAN's, and its conduction-band bottom 0.20 eV above r²SCAN's, whose gap is 1.87 eV with the supercell's settings. These values leave out spin–orbit coupling, which widens the ground state's gap by 0.03 eV. Unless it is said below, a deep level stays put while those edges move, so its depth changes by that edge's shift.", "The level (+1/0) isn't settled: at a charge of 0, the search for a trapped electron found only one that has at most a quarter of its orbital on any one atom, and whose depth this method can't give. Such a carrier can still be a small polaron that one atom shares with its neighbours. By r²SCAN or r²SCAN+rVV10, with the self-interaction taken out, most that we examined had over two thirds of their orbital on seven atoms. It isn't known whether the defect can turn negative.", "At a charge of +1, it has 1 O at 0.99 Å.", "At a charge of −1 it or the atoms near it can rearrange, but the best such structure that was found misses being stable by 0.41 eV where it comes nearest: it has 1 O at 0.96 Å.", "By these energies the crystal can't form from O₂ at 1000 K and 1 bar (−1.10 eV for O), so the growth that needs the least of that gas is taken, whether or not it is the best. From H₂ gas at 1000 K and 1 bar, whatever else that would form, H⁺ costs −2.63 eV with the Fermi level at the valence-band top.", "These further numbers aren't settled. A state at a charge of 0 isn't counted, since a carrier might trap itself more deeply. If it is counted, then by r²SCAN's own states, at +1, 0 and −1, (+1/0) lies 0.13 eV inside the conduction band. A carrier in a wide orbital is counted from its band edge there, and moves with it from r²SCAN to HSE06. The energy of an electron in a wide orbital depends on the cell. At its one k-point, the perfect crystal's lowest empty level lies 0.40 eV above the conduction-band bottom. At a charge of 0 the search for a trapped electron found one that is bound by 0.58 eV, but only 24% of it lies on its leading atom. The distortion that traps the electron costs 0.95 eV, so that its light would peak at 1.29 eV.", "These numbers aren't settled, and are only for information. With the Fermi level at the valence-band top, the formation energy came out at 0.94 eV or less at a charge of 0 and 4.17 eV at −1. A bound isn't a run's energy, but that of the next charge with a weakly bound carrier added.", "Steam and hydrogen's other gaseous compounds are counted only as solids at 0 K, so in a crystal that hydrogen reduces easily the true formation energy is higher. With the Fermi level less than 1.83 eV above the valence-band top its energy is below zero, so it would form until it had pushed the Fermi level back.", "The remaining notes are on the crystal's structure and ground state.", "Learned potentials relaxed some other structures of this formula and put them higher, and DFT didn't calculate them, so one may still be lower."]}, "run_times": {"this_property": ["Our DFT code, HSE06 single point with band energies (9 atoms, 4×4×4 k-mesh, bands at 2 k-points): 25 s on 16 vCPUs (AMD EPYC).", "Our DFT code, r²SCAN single point with band energies (9 atoms, 5×5×5 k-mesh, bands at 4 k-points): 10 s on 4 vCPUs (AMD EPYC).", "Our DFT code, r²SCAN DFPT Γ-point phonons, permittivity and Born charges with their ground state (9 atoms, 5×5×5 k-mesh, further k-points of its own for the field's response): 27 s on 16 vCPUs (AMD EPYC).", "pydefect, finite-size charge corrections, 14 runs: 2 to 3 s each on 4 vCPUs, summing to 30 s.", "Its runs, timed or not, include those on the perfect crystal, and any on an element, but not those behind its hull of competing phases."]}}